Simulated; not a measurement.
{"material": "monolayer PdSe₂ on Cr(100)", "family": "contacts to monolayer semiconductors", "design": {"channel": "PdSe2", "contact": "Cr", "face": "(100)"}, "system": "monolayer PdSe₂ on Cr(100)", "channel": "PdSe₂", "contact": "Cr", "contact_structure": "bcc", "contact_face": "(100)", "method": "One unstrained sheet on a slab of the contact, relaxed in r²SCAN+rVV10 by our DFT code, with 0.1 eV of Gaussian smearing, from a structure that the learned potential PET-MAD had chosen and relaxed. The free sheet's HSE06 band edges, with spin–orbit shifts from r²SCAN in VASP, are placed by the electrostatic potential at the sheet's innermost atoms. The values are the cells' weighted mean.", "check_against_measurements": {"summary": "Against published spectra of 18 monolayers on clean conductors (such as those of Bruix et al.), hole barriers were 0.20 eV off (root mean square, and 0.64 at worst), and the change from one channel to another 0.13 eV off, while three monolayer transistors' electron barriers (Xing et al. and Liu et al.) were 0.16 to 0.63 eV under the calculated ones. The change from one contact to another is much less sure: in those spectra it was 0.23 eV off, no better than predicting no change (0.20), and in devices, mostly of thicker flakes that were calculated as one sheet, it was 0.34 eV off against 0.42, a gain that rests on one laboratory's series, with only 5 of 14 large calculated changes measured at half their size or more. One more measured contact gave no result, as its relaxation didn't settle. A later comparison, with one spectrum each of MoSSe, WSSe, PtTe₂, phosphorene, arsenene and PbI₂ (such as that of Sakano et al.), was worse: their hole barriers were 0.38 eV off (0.73 for phosphorene), and a change of channel 0.41 eV, against 0.73 for predicting none. Beyond those, only the dichalcogenides of Mo and W, PtSe₂, InSe and GaSe were compared. The other properties, the metallic compounds and most of the other contacts weren't.", "properties": {"electron barrier": {"bar": "missed, with an error of 0.23 eV in a change of contact in spectra, against 0.20 for predicting no change, though it met the bar in devices and, over all the spectra, for a change of channel", "least_change_taken_as_resolved": "0.45 eV"}, "hole barrier": {"bar": "missed, with an error of 0.23 eV in a change of contact in spectra, against 0.20 for predicting no change, though it met the bar in devices and, over all the spectra, for a change of channel", "least_change_taken_as_resolved": "0.45 eV"}}, "failed": {"a barrier's change between two contacts, against spectra": "an error in a change of 0.23 eV, against a bar of 0.40 and 0.20 for predicting no change, though it beat that against devices"}}, "limits": "This is an ideal, clean and static contact to an undoped sheet, unlike a metal that is evaporated straight onto one. The free sheet's edges are moved rigidly, which leaves out the contact's screening of the gap and the mixing of their states. Barriers read from transistors can be far lower. Only pure Fe, Co and Ni have spin, and no charge density wave is looked for. The sheet can shift one thin slab's work function by up to about 0.3 eV.", "caution": "Some of these results are doubtful; see the notes after them.", "definitions": "The electron barrier is the sheet's conduction edge less the Fermi level, and the hole barrier the Fermi level less its valence edge. The spacing is between the two facing planes of atoms. The work of separation parts the two without letting either relax.", "free_sheet": {"structure": "pentagonal", "lattice_A": [5.642, 5.847], "ionisation_energy_eV": 5.971, "electron_affinity_eV": 3.726}, "values": {"electron_barrier_eV": 1.394, "hole_barrier_eV": 0.851, "work_function_of_slab_underside_eV": 4.129, "vacuum_level_change_on_adding_sheet_eV": 1.364, "rigid_work_of_separation_J_per_m2": 5.845, "spacing_between_outer_planes_A": 1.382}, "cells": [{"contact_thickness": "6 planes", "contact_strains": [0.0356, -0.0007], "area_A2": 32.98, "weight": 0.5, "values": {"electron_barrier_eV": 1.321, "hole_barrier_eV": 0.924, "work_function_of_slab_underside_eV": 4.12, "vacuum_level_change_on_adding_sheet_eV": 1.429, "rigid_work_of_separation_J_per_m2": 5.925, "spacing_between_outer_planes_A": 1.363}, "largest_force_eV_per_A": 0.034, "structure_from_learned_potential": {"cell_A": [[5.642, 0.0, 0.0], [0.0, 5.847, 0.0], [0.0, 0.0, 24.537]], "symbols": ["Se", "Se", "Pd", "Pd", "Se", "Se", "Cr", "Cr", "Cr", "Cr", "Cr", "Cr", "Cr", "Cr", "Cr", "Cr", "Cr", "Cr", "Cr", "Cr", "Cr", "Cr", "Cr", "Cr", "Cr", "Cr", "Cr", "Cr", "Cr", "Cr"], "positions_A": [[3.699, 2.536, 17.537], [4.782, 6.233, 17.535], [4.242, 4.383, 15.772], [9.867, 7.308, 15.334], [7.054, 7.308, 15.023], [7.042, 4.383, 15.354], [2.812, 3.038, 13.788], [2.831, -0.138, 13.799], [-0.013, 3.049, 13.789], [0.003, -0.108, 13.786], [4.232, 1.459, 12.52], [4.23, 4.383, 12.483], [1.412, 1.462, 12.486], [1.41, 4.385, 12.433], [5.642, 0.0, 11.023], [5.642, 2.923, 11.023], [2.821, 0.0, 11.023], [2.821, 2.923, 11.023], [1.41, 4.385, 9.676], [1.41, 1.462, 9.676], [4.231, 4.385, 9.676], [4.231, 1.462, 9.676], [2.821, 2.923, 8.131], [2.821, 0.0, 8.131], [5.642, 2.923, 8.131], [5.642, 0.0, 8.131], [4.231, 1.462, 7.0], [4.231, 4.385, 7.0], [1.41, 1.462, 7.0], [1.41, 4.385, 7.0]]}, "structure_after_dft": {"cell_A": [[5.642, 0.0, 0.0], [0.0, 5.847, 0.0], [0.0, 0.0, 24.537]], "symbols": ["Se", "Se", "Pd", "Pd", "Se", "Se", "Cr", "Cr", "Cr", "Cr", "Cr", "Cr", "Cr", "Cr", "Cr", "Cr", "Cr", "Cr", "Cr", "Cr", "Cr", "Cr", "Cr", "Cr", "Cr", "Cr", "Cr", "Cr", "Cr", "Cr"], "positions_A": [[3.927, 2.629, 17.616], [4.545, 6.136, 17.61], [4.228, 4.383, 15.648], [9.872, 7.309, 15.408], [7.053, 7.308, 15.097], [7.054, 4.385, 15.159], [2.865, 2.966, 13.765], [2.875, -0.043, 13.763], [-0.054, 2.968, 13.764], [-0.045, -0.043, 13.767], [4.231, 1.462, 12.46], [4.232, 4.385, 12.444], [1.41, 1.462, 12.485], [1.41, 4.385, 12.464], [5.642, 0.0, 11.008], [5.642, 2.923, 11.008], [2.821, 0.0, 11.008], [2.821, 2.923, 11.008], [1.41, 4.385, 9.694], [1.41, 1.462, 9.694], [4.231, 4.385, 9.694], [4.231, 1.462, 9.694], [2.821, 2.923, 8.192], [2.821, 0.0, 8.192], [5.642, 2.923, 8.192], [5.642, 0.0, 8.192], [4.231, 1.462, 7.003], [4.231, 4.385, 7.003], [1.41, 1.462, 7.003], [1.41, 4.385, 7.003]]}}, {"contact_thickness": "7 planes", "contact_strains": [0.0356, -0.0007], "area_A2": 32.98, "weight": 0.5, "values": {"electron_barrier_eV": 1.467, "hole_barrier_eV": 0.778, "work_function_of_slab_underside_eV": 4.137, "vacuum_level_change_on_adding_sheet_eV": 1.3, "rigid_work_of_separation_J_per_m2": 5.765, "spacing_between_outer_planes_A": 1.4}, "largest_force_eV_per_A": 0.024, "structure_from_learned_potential": {"cell_A": [[5.642, 0.0, 0.0], [0.0, 5.847, 0.0], [0.0, 0.0, 25.971]], "symbols": ["Se", "Se", "Pd", "Pd", "Se", "Se", "Cr", "Cr", "Cr", "Cr", "Cr", "Cr", "Cr", "Cr", "Cr", "Cr", "Cr", "Cr", "Cr", "Cr", "Cr", "Cr", "Cr", "Cr", "Cr", "Cr", "Cr", "Cr", "Cr", "Cr", "Cr", "Cr", "Cr", "Cr"], "positions_A": [[2.68, 2.782, 18.84], [2.811, 6.242, 18.971], [4.151, 4.342, 17.094], [7.063, 7.276, 17.085], [4.395, 7.298, 16.473], [6.872, 4.436, 16.655], [2.792, 2.931, 15.26], [2.8, -0.024, 15.24], [0.042, 2.961, 15.179], [0.002, -0.039, 15.161], [4.219, 1.47, 13.864], [4.215, 4.386, 13.917], [1.425, 1.463, 13.915], [1.428, 4.379, 13.86], [5.642, 0.0, 12.472], [5.642, 2.923, 12.472], [2.821, 0.0, 12.472], [2.821, 2.923, 12.472], [1.41, 4.385, 11.037], [1.41, 1.462, 11.037], [4.231, 4.385, 11.037], [4.231, 1.462, 11.037], [2.821, 2.923, 9.667], [2.821, 0.0, 9.667], [5.642, 2.923, 9.667], [5.642, 0.0, 9.667], [4.231, 1.462, 8.137], [4.231, 4.385, 8.137], [1.41, 1.462, 8.137], [1.41, 4.385, 8.137], [5.642, 0.0, 7.0], [5.642, 2.923, 7.0], [2.821, 0.0, 7.0], [2.821, 2.923, 7.0]]}, "structure_after_dft": {"cell_A": [[5.642, 0.0, 0.0], [0.0, 5.847, 0.0], [0.0, 0.0, 25.971]], "symbols": ["Se", "Se", "Pd", "Pd", "Se", "Se", "Cr", "Cr", "Cr", "Cr", "Cr", "Cr", "Cr", "Cr", "Cr", "Cr", "Cr", "Cr", "Cr", "Cr", "Cr", "Cr", "Cr", "Cr", "Cr", "Cr", "Cr", "Cr", "Cr", "Cr", "Cr", "Cr", "Cr", "Cr"], "positions_A": [[3.636, 3.72, 19.21], [2.021, 7.96, 19.208], [4.238, 4.398, 16.943], [7.043, 7.289, 16.944], [4.302, 7.228, 16.562], [6.982, 4.459, 16.556], [2.819, 2.918, 15.186], [2.821, 0.0, 15.178], [-0.003, 2.921, 15.195], [-0.002, -0.001, 15.078], [4.221, 1.474, 13.842], [4.224, 4.371, 13.855], [1.417, 1.475, 13.854], [1.422, 4.371, 13.843], [5.642, 0.0, 12.442], [5.642, 2.923, 12.442], [2.821, 0.0, 12.442], [2.821, 2.923, 12.442], [1.41, 4.385, 11.052], [1.41, 1.462, 11.052], [4.231, 4.385, 11.052], [4.231, 1.462, 11.052], [2.821, 2.923, 9.682], [2.821, 0.0, 9.682], [5.642, 2.923, 9.682], [5.642, 0.0, 9.682], [4.231, 1.462, 8.221], [4.231, 4.385, 8.221], [1.41, 1.462, 8.221], [1.41, 4.385, 8.221], [5.642, 0.0, 7.018], [5.642, 2.923, 7.018], [2.821, 0.0, 7.018], [2.821, 2.923, 7.018]]}}], "notes_on_the_results": {"notes": ["a bond in the sheet has changed by over 10%, so the barriers only say where the free sheet's edges would lie"]}, "run_times": ["starting structure from the learned potential PET-MAD, 2 runs (30 to 34 atoms): 62 to 67 s each on 16 vCPUs (AMD EPYC).", "r²SCAN+rVV10 relaxation in our DFT code, 3 runs (30 to 34 atoms): 199 to 1,856 s each on 16 vCPUs (AMD EPYC, Intel Xeon).", "r²SCAN+rVV10 single point in our DFT code, 2 runs (30 to 34 atoms): 57 to 88 s each on 16 vCPUs (AMD EPYC, Intel Xeon).", "r²SCAN+rVV10 single points on the whole and its two parts in our DFT code, 2 runs (30 to 34 atoms): 86 to 112 s each on 16 vCPUs (AMD EPYC)."]}